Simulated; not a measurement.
{"formula": "AuICl4", "space_group": "C2/c", "property": "orbital make-up of the electronic states", "method": {"name": "r²SCAN+rVV10, with Löwdin's projections of the states", "program": "our DFT code", "known_error": "In our tests on 61 crystals, our DFT code and VASP agreed within 0.05 eV on a centre and 1 point on a share nine times in ten, but another choice of orbitals often changes a share by 10 to 60% of itself, and typically moves a centre by 0.1 eV, or by 0.3 for an early metal's d and 0.7 for a metal's p."}, "notes": ["Our DFT code projects the states on free atoms' orbitals, made orthogonal by Löwdin's method, and our own script averages over energy, so counts and shares are approximate.", "A shell's centre is the mean energy of the middle 80% of its filled states, over all its element's atoms, and its marks are the means around their 10% and 90% points. Its count includes its share of the bonds, so a formally empty shell has one too.", "Energies are from the valence-band top, and states are counted down to −12 eV, or −17 for I 5p and Cl 3p. A shell may have gaps between its marks, so its centre is a mean and needn't be a level. Weight in a distant band can pull a mark far out, and the centre too.", "The shares of the highest filled and the lowest empty state are means over any states that are degenerate with them. Those within 0.3 eV can differ, since a flatter band nearby can outweigh that state.", "The rest of the states lies in shells that aren't named, such as most elements' outer s, or in no orbital, as between the atoms. Most metals' empty p shells aren't projected on, so their neighbours' counts and shares take in part of that weight.", "These states are calculated without spin–orbit coupling, which would split Au 5d and I 5p."], "caution": "The crystal's structure or ground state is in some doubt; see the notes after the results.", "values": {"filled_shells": {"Au 5d": {"electrons_per_atom": 9.0, "centre_eV": -4.12, "lower_mark_eV": -6.0, "upper_mark_eV": -1.5}, "I 5p": {"electrons_per_atom": 4.7, "centre_eV": -1.19, "lower_mark_eV": -5.1, "upper_mark_eV": -0.2}, "Cl 3p": {"electrons_per_atom": 5.3, "centre_eV": -2.51, "lower_mark_eV": -5.6, "upper_mark_eV": -0.7}}, "shares_within_0.3_eV_of_the_valence_band_top_percent": {"I 5p": 66, "Cl 3p": 30, "Au 5d": 4, "the rest": 1}, "shares_within_0.3_eV_of_the_conduction_band_bottom_percent": {"Cl 3p": 59, "Au 5d": 30, "I 5p": 6, "the rest": 5}, "shares_of_the_highest_filled_state_percent": {"I 5p": 63, "Cl 3p": 32, "Au 5d": 4, "the rest": 2}, "shares_of_the_lowest_empty_state_percent": {"Cl 3p": 58, "Au 5d": 32, "I 5p": 5, "the rest": 6}}, "structure": {"cell": {"a": 7.72, "b": 13.245, "c": 7.225, "beta": 87.83}, "sites": [["Au", "4e", 0, 0.0342, 0.25], ["I", "4e", 0, 0.6435, 0.25], ["Cl", "8f", 0.1927, 0.085, 0.8406], ["Cl", "8f", 0.1813, 0.1636, 0.3494]], "relaxed_in": "r²SCAN+rVV10", "starting_structure": "a calculated one from the Alexandria database"}, "ground_state": {"method": "r²SCAN+rVV10", "program": "our DFT code", "energy_above_hull_meV_per_atom": 24, "magnetic_order": "none"}, "notes_on_the_results": {"notes": ["The remaining notes are on the crystal's structure and ground state.", "In our tests on compounds of Rh, Ir, Pd, Pt or Au with oxygen or a halogen, so narrow a gap in r²SCAN+rVV10 was typically 45 to 65% narrower than HSE06's, which may itself be too wide."]}, "run_times": {"this_property": ["Our DFT code, r²SCAN+rVV10 single point with density of states (12 atoms, 100 k-points, 648-point k-mesh for the density of states): 74 s on 16 vCPUs (Intel Xeon)."]}}